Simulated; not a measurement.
{"formula": "C4H5DyN2O7S", "space_group": "P2_1/c", "property": "effective masses", "method": {"name": "r²SCAN+rVV10 without spin–orbit coupling or phonons, as the bare bands' conductivity masses, averaged over each edge's carriers at 300 K", "program": "Our DFT code and BoltzTraP2 26.3.1"}, "notes": ["The layers lie in the bc plane.", "A carrier's mass is the harmonic mean over directions.", "The distance to the next band is the least at one k-point, among the states within 0.1 eV of the edge.", "A density-of-states mass gives the effective density of states at 300 K, and can lie under the conductivity mass where a band isn't parabolic.", "Real 4f levels, which are left out, can lie within the gap, and then take the place of a band edge.", "Values are capped at 50 mₑ. A heavier mass is only rough, and the interpolation's noise can make it far too light.", "Coordinates of k are in the reciprocal axes of the conventional cell.", "The remaining notes are on the crystal's structure and ground state.", "Dy is calculated as trivalent, with its 4f electrons held in the core, so their moment and levels are left out. Its PAW file is pslibrary's, regenerated with an added f projector that was set by agreement with VASP.", "The gap in r²SCAN+rVV10 is usually too narrow, but the 4f levels that are left out, above all Pr's and Tb's, can really lie inside a wide gap, and make the real one narrower still."], "caution": "Some of these results are doubtful; see the notes after them.", "values": {"electron_mass_mₑ": 12, "electron_masses_by_direction_mₑ": {"along [10−1]": 7.9, "at 6° from [101]": 12, "along b": 23}, "electron_mass_within_layers_mₑ": 13, "electron_density_of_states_mass_mₑ": 8.1, "effective_density_of_conduction_states_at_300_K_per_cm3": 5.7e+20, "conduction_bottom_at": "Γ", "distance_to_the_next_conduction_band_eV": 0.0, "hole_mass_mₑ": 2.4, "hole_masses_by_direction_mₑ": {"along b": 1.2, "along c": 2.5, "normal to the bc plane": "over 50"}, "hole_mass_within_layers_mₑ": 1.6, "hole_density_of_states_mass_mₑ": 3.4, "effective_density_of_valence_states_at_300_K_per_cm3": 1.5e+20, "valence_top_at": "zone-boundary point k = (0.5, 0, 0)", "distance_to_the_next_valence_band_eV": 0.01}, "structure": {"cell": {"a": 11.055, "b": 6.403, "c": 11.995, "beta": 107.7}, "sites": [["Dy", "4e", 0.1599, 0.1362, 0.1057], ["C", "4e", 0.2742, 0.2239, 0.891], ["C", "4e", 0.3889, 0.2344, 0.9918], ["C", "4e", 0.485, 0.7379, 0.9976], ["C", "4e", 0.4891, 0.2288, 0.1763], ["O", "4e", 0.0424, 0.0215, 0.2245], ["O", "4e", 0.0502, 0.6795, 0.5099], ["O", "4e", 0.133, 0.0103, 0.6004], ["O", "4e", 0.1754, 0.1563, 0.9128], ["O", "4e", 0.1991, 0.6227, 0.9389], ["O", "4e", 0.2623, 0.6967, 0.627], ["O", "4e", 0.2791, 0.2188, 0.2923], ["N", "4e", 0.3746, 0.2135, 0.1012], ["N", "4e", 0.4238, 0.7434, 0.8805], ["H", "4e", 0.0359, 0.0585, 0.8102], ["H", "4e", 0.0823, 0.5267, 0.8045], ["H", "4e", 0.3291, 0.7236, 0.8437], ["H", "4e", 0.4327, 0.7189, 0.0593], ["H", "4e", 0.4875, 0.722, 0.2302], ["S", "4e", 0.1628, 0.6765, 0.0423]], "relaxed_in": "r²SCAN+rVV10", "starting_structure": "a measured one from the Crystallography Open Database"}, "ground_state": {"method": "r²SCAN+rVV10", "program": "our DFT code", "energy_above_hull_meV_per_atom": 92, "magnetic_order_without_4f_moments": "none"}, "notes_on_the_results": {"notes": ["The valence band comes within 0.02 eV of its top at Γ too.", "Holes, whose edge lies at the zone-boundary point k = (0.5, 0, 0): 1.18 mₑ along b, 2.54 along c and 340 normal to the bc plane, with a harmonic mean of 2.42. Within the layers the mass runs from 1.18 mₑ along b to 2.54 along c, with a harmonic mean of 1.61. Their band comes within 0.02 eV of that edge at Γ, where the gap counts as direct. Their density-of-states mass, with all bands and valleys, is 3.36 mₑ. At the edge's own wavevector, the next band lies 0.26 eV lower. Among the states within 0.1 eV of the edge, that vertical distance falls to about 0.01 eV."], "on_the_method": {"known_error": "We have no test on bands as narrow as its electrons', whose masses depend strongly on the functional, and whose real carriers often hop as small polarons."}}, "run_times": {"this_property": ["Our DFT code, r²SCAN+rVV10 single point with band energies, 5 runs (80 atoms, 12 k-points): from 25 s (bands at 25 k-points) to 2.2 min (bands at 320 k-points) on 16 vCPUs (AMD EPYC), summing to 7.3 min.", "BoltzTraP2, band interpolation and Boltzmann transport (80 atoms, 6 bands, 404 irreducible k-points): 2 s on 4 vCPUs (AMD EPYC).", "Together these used 1.9 vCPU-hours."]}}